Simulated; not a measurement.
{"material": "amorphous Al₀.₈Hf₀.₂O₁.₆ on monolayer WSe₂", "family": "amorphous insulators on monolayer channels", "design": {"channel": "WSe2", "host": "Al", "guest": "Hf", "share": 0.2, "nitrogen": 0}, "what": "one periodic stack of amorphous Al₀.₈Hf₀.₂O₁.₆ and monolayer WSe₂, with two interfaces", "formula": "Al44Hf11W12H8O92Se24", "method": "A stack is periodic, with one perfect trigonal prismatic sheet of 12 formula units between the two faces of a film of the insulator. The film was melted and quenched alone by the learned potential PET-MAD, with every mass set to 25 u, and four hydrogens on each face, which extra anions balance (two H₂O in an oxide). Restraints kept it within 21 Å, the anions apart, and each hydrogen on an anion near its face. That potential, with D3's dispersion, laid the sheet on the film and set the stack's height. Then r²SCAN+rVV10 relaxed its atoms for up to about eight steps at Γ, and r²SCAN at one other k-point lined up the sheet and the film's middle by the potentials at their atoms. The insulator's edges are medians over 6 cells of the glass alone, which PET-MAD quenched and r²SCAN relaxed. They are from PBE0 with 1/ε∞ of exact exchange, in one snapshot of PET-MAD's zero-point and 300 K vibrations. The sheet is cut from the 2H crystal, as r²SCAN+rVV10 relaxes that. Its edges are the free sheet's in HSE06, each moved as spin–orbit coupling moves r²SCAN's. The code is our DFT code, but for the crystal, the spin–orbit shifts and the glass's ε∞, which are VASP's.", "check_against_measurements": {"summary": "This method failed its check, against 20 barriers for holes by photoemission on MoS₂ and WS₂ of one or more layers. A change of insulator was 1.31 eV off (root mean square), where 0.5 was allowed and predicting no change gives 1.28. The values were 1.0 eV off, and the worst, one each of TiO₂ and ZnO, 2.5 eV. Three changes of channel on silica were 0.95 eV off, against 0.57. Six conduction edges by internal photoemission were from 0.4 eV too low to 1.4 eV too high. These figures are from before hydrogen was tethered to the anions in the melt. The channel's gap, which the barrier for electrons subtracts, is unchecked, as are the density, the permittivity and the bonds.", "properties": {}}, "caveats": ["The barriers rest on the dipoles of the film's faces, which the potential and the assumed amount of hydrogen set, and the standard errors leave that out. The potential feels no long-range field, and nothing keeps a film unpolarised. So a stack's barriers are for the film's middle, between faces whose own can differ by 2 eV. An insulator that is grown on a sheet may meet it quite differently, and its screening of the sheet's gap isn't included.", "A stack has a gap if r²SCAN gives it over 0.3 eV at its one k-point. The others are averaged in, and the mean is unsound if they are the majority.", "By our own rule, a cell is partly crystallised if its cations' strongest Bragg peak is over half a perfect crystal's. Glassy ones have 0.15 to 0.4 of it, and some lie between.", "The hybrid's gaps of these glasses can miss those of real films by about 2 eV either way. Silica's is 9.9 eV against a measured 8.9 (Afanas'ev and Stesmans, 2000).", "The quick quench leaves defects in some films, such as molecules of water, or silicon with under four anions."], "this_stack": {"electron_barrier_ev": 2.047, "hole_barrier_ev": 3.267, "r2scan_gap_at_one_k_point_ev": 2.236}, "mean_of_all_stacks": {"electron_barrier_ev": 1.613, "hole_barrier_ev": 3.702, "percent_with_a_gap": 100.0}, "partly_crystallised": false, "strongest_bragg_peak_of_the_cations": 0.198, "closest_pair_across_without_hydrogen": {"atoms": "Se–O", "angstrom": 2.95}, "hydrogens_on_no_anion": 0, "oxygens_with_two_or_more_hydrogens": 0, "quench_ps": 14.4, "structure_from_learned_potential": {"lattice_angstrom": [[11.424, 0.0, 0.0], [-5.712, 9.894, 0.0], [0.0, 0.0, 25.628]], "sites_fractional": [["W", 0.154, 0.6455, 0.0558], ["Se", 0.8204, 0.3108, 0.9924], ["Se", 0.82, 0.3113, 0.1204], ["W", 0.3201, 0.9792, 0.0544], ["Se", 0.9871, 0.6437, 0.9915], ["Se", 0.9869, 0.6469, 0.1206], ["W", 0.1548, 0.146, 0.0539], ["Se", 0.8199, 0.8121, 0.9898], ["Se", 0.817, 0.8105, 0.1181], ["W", 0.3205, 0.479, 0.0544], ["Se", 0.9868, 0.1456, 0.9897], ["Se", 0.9869, 0.1434, 0.1189], ["W", 0.4865, 0.8122, 0.0547], ["Se", 0.153, 0.4793, 0.9904], ["Se", 0.1551, 0.479, 0.1203], ["W", 0.4865, 0.3125, 0.0543], ["Se", 0.1527, 0.9777, 0.9895], ["Se", 0.1539, 0.9796, 0.1188], ["W", 0.6512, 0.6444, 0.0539], ["Se", 0.321, 0.3129, 0.9884], ["Se", 0.3201, 0.3124, 0.1193], ["W", 0.8185, 0.9784, 0.0543], ["Se", 0.4859, 0.6459, 0.9891], ["Se", 0.4864, 0.6456, 0.1195], ["W", 0.6519, 0.1437, 0.0555], ["Se", 0.3188, 0.8112, 0.99], ["Se", 0.321, 0.8136, 0.1199], ["W", 0.8201, 0.479, 0.056], ["Se", 0.4874, 0.1454, 0.9898], ["Se", 0.4857, 0.1459, 0.1196], ["W", 0.9866, 0.812, 0.0548], ["Se", 0.6553, 0.4787, 0.9897], ["Se", 0.6519, 0.4793, 0.1197], ["W", 0.9884, 0.3121, 0.0555], ["Se", 0.6527, 0.979, 0.9896], ["Se", 0.6527, 0.9775, 0.1202], ["O", 0.1067, 0.6339, 0.3197], ["Hf", 0.3666, 0.8158, 0.5339], ["O", 0.1876, 0.4602, 0.3745], ["Al", 0.663, 0.5612, 0.3461], ["O", 0.498, 0.5318, 0.3416], ["O", 0.3224, 0.5081, 0.6472], ["O", 0.3233, 0.9914, 0.5387], ["O", 0.2343, 0.9024, 0.6722], ["O", 0.3553, 0.6803, 0.3388], ["O", 0.5677, 0.8021, 0.8517], ["Al", 0.9827, 0.4685, 0.6896], ["Al", 0.1432, 0.9027, 0.5383], ["O", 0.8303, 0.226, 0.5327], ["Hf", 0.2064, 0.5058, 0.593], ["Al", 0.3994, 0.3518, 0.8436], ["O", 0.7317, 0.1286, 0.6223], ["O", 0.0431, 0.7559, 0.5835], ["Hf", 0.5364, 0.648, 0.8007], ["Al", 0.4818, 0.2999, 0.6208], ["O", 0.0445, 0.3349, 0.4507], ["O", 0.2264, 0.225, 0.8313], ["Al", 0.5968, 0.462, 0.7044], ["O", 0.0321, 0.3916, 0.6411], ["O", 0.0535, 0.8909, 0.4803], ["Hf", 0.7012, 0.992, 0.5547], ["O", 0.6122, 0.3471, 0.7492], ["Al", 0.7632, 0.8993, 0.3517], ["O", 0.7759, 0.282, 0.793], ["Al", 0.2377, 0.7695, 0.3677], ["O", 0.7605, 0.6753, 0.5707], ["Al", 0.3482, 0.4315, 0.6988], ["O", 0.9283, 0.2115, 0.7239], ["O", 0.8177, 0.4168, 0.8809], ["Al", 0.3718, 0.0699, 0.8235], ["O", 0.2741, 0.2141, 0.2787], ["O", 0.6415, 0.4495, 0.6374], ["Al", 0.0863, 0.8013, 0.8467], ["Al", 0.5638, 0.0969, 0.6233], ["O", 0.747, 0.987, 0.4701], ["O", 0.9775, 0.9879, 0.8569], ["Al", 0.0645, 0.4758, 0.4149], ["O", 0.2472, 0.7054, 0.6021], ["Hf", 0.9087, 0.9476, 0.4736], ["O", 0.4699, 0.2405, 0.848], ["O", 0.5021, 0.5304, 0.7359], ["O", 0.9795, 0.7202, 0.384], ["O", 0.1173, 0.6673, 0.8489], ["Al", 0.8658, 0.9437, 0.8038], ["Al", 0.2958, 0.0637, 0.6951], ["Al", 0.9432, 0.8396, 0.363], ["O", 0.0274, 0.3271, 0.8247], ["O", 0.8713, 0.965, 0.551], ["O", 0.1818, 0.4327, 0.2684], ["Al", 0.4316, 0.164, 0.5298], ["Hf", 0.7372, 0.5825, 0.5001], ["O", 0.8203, 0.9689, 0.2914], ["O", 0.2118, 0.9738, 0.8534], ["O", 0.6262, 0.4391, 0.4017], ["O", 0.363, 0.1745, 0.3727], ["O", 0.6157, 0.8903, 0.374], ["O", 0.574, 0.4927, 0.8402], ["Al", 0.0633, 0.168, 0.7098], ["O", 0.0535, 0.4855, 0.5358], ["Al", 0.0041, 0.3196, 0.518], ["O", 0.1647, 0.1001, 0.679], ["Hf", 0.8383, 0.6182, 0.6317], ["Al", 0.0398, 0.0136, 0.6308], ["O", 0.9699, 0.8896, 0.2147], ["O", 0.1533, 0.6506, 0.42], ["O", 0.8436, 0.5577, 0.8025], ["O", 0.9653, 0.7737, 0.8948], ["Al", 0.9344, 0.5748, 0.3451], ["O", 0.1214, 0.1597, 0.4732], ["O", 0.7846, 0.5324, 0.3154], ["O", 0.2211, 0.8942, 0.4058], ["O", 0.7671, 0.7446, 0.3463], ["O", 0.0402, 0.1585, 0.2463], ["O", 0.7548, 0.7687, 0.7894], ["O", 0.9758, 0.1238, 0.6459], ["Al", 0.2004, 0.5481, 0.3139], ["O", 0.0501, 0.5093, 0.7511], ["Al", 0.1644, 0.2844, 0.2889], ["O", 0.9107, 0.8425, 0.6427], ["O", 0.1408, 0.2154, 0.3546], ["Hf", 0.9867, 0.4976, 0.8205], ["Al", 0.9644, 0.9815, 0.266], ["O", 0.8118, 0.3382, 0.6837], ["Al", 0.492, 0.8468, 0.3234], ["O", 0.7714, 0.6136, 0.7084], ["Hf", 0.67, 0.3874, 0.8263], ["O", 0.0115, 0.0572, 0.7654], ["Al", 0.8883, 0.2209, 0.6557], ["Al", 0.4759, 0.6276, 0.4998], ["Al", 0.6888, 0.2506, 0.7301], ["O", 0.5104, 0.9633, 0.5787], ["O", 0.3293, 0.6041, 0.5308], ["O", 0.6215, 0.186, 0.3964], ["O", 0.911, 0.9615, 0.3936], ["O", 0.7214, 0.381, 0.483], ["Al", 0.1583, 0.2831, 0.4212], ["O", 0.4574, 0.9213, 0.4588], ["Al", 0.8815, 0.2083, 0.7881], ["O", 0.6658, 0.8612, 0.6107], ["O", 0.4179, 0.3352, 0.6778], ["Al", 0.8583, 0.6991, 0.7664], ["O", 0.5508, 0.8078, 0.5161], ["O", 0.5502, 0.8647, 0.2613], ["Al", 0.1929, 0.1992, 0.5392], ["O", 0.0194, 0.829, 0.7869], ["O", 0.7773, 0.0352, 0.8044], ["Al", 0.1514, 0.7601, 0.6377], ["O", 0.1234, 0.037, 0.5705], ["O", 0.2931, 0.0801, 0.7647], ["O", 0.4682, 0.9952, 0.8269], ["Al", 0.1333, 0.0415, 0.8072], ["O", 0.1994, 0.3299, 0.7364], ["O", 0.3669, 0.2569, 0.5638], ["O", 0.7786, 0.7517, 0.4653], ["O", 0.5413, 0.5209, 0.504], ["O", 0.174, 0.7609, 0.5082], ["Al", 0.7906, 0.8293, 0.5966], ["Al", 0.2141, 0.1124, 0.3387], ["Al", 0.4483, 0.322, 0.4169], ["Al", 0.1856, 0.3458, 0.8049], ["O", 0.5841, 0.2296, 0.57], ["Al", 0.3906, 0.5531, 0.3839], ["O", 0.0672, 0.9599, 0.317], ["Al", 0.7241, 0.3527, 0.415], ["Al", 0.5797, 0.8658, 0.4454], ["O", 0.934, 0.6263, 0.48], ["O", 0.4571, 0.1459, 0.6552], ["O", 0.1339, 0.3113, 0.555], ["O", 0.4384, 0.1992, 0.464], ["Hf", 0.5729, 0.947, 0.7834], ["O", 0.4728, 0.676, 0.4337], ["Al", 0.0825, 0.7614, 0.4463], ["O", 0.0051, 0.6216, 0.6655], ["O", 0.3936, 0.9171, 0.344], ["O", 0.3392, 0.3906, 0.4235], ["O", 0.8438, 0.4968, 0.5705], ["O", 0.4935, 0.7626, 0.7574], ["Hf", 0.4323, 0.0486, 0.4085], ["O", 0.3472, 0.4776, 0.827], ["Al", 0.0144, 0.6149, 0.5367], ["Al", 0.7552, 0.3293, 0.5426], ["O", 0.6016, 0.0752, 0.7249], ["O", 0.9008, 0.4378, 0.3899], ["H", 0.3016, 0.197, 0.2455], ["H", 0.6468, 0.903, 0.2574], ["H", 0.942, 0.7959, 0.2184], ["H", 0.9679, 0.1743, 0.2361], ["H", 0.9621, 0.9127, 0.8803], ["H", 0.811, 0.3625, 0.9112], ["H", 0.8902, 0.6838, 0.8984], ["H", 0.5789, 0.8229, 0.8883]]}, "structure_after_r2scan": {"lattice_angstrom": [[11.424, 0.0, 0.0], [-5.712, 9.894, 0.0], [0.0, 0.0, 25.628]], "sites_fractional": [["W", 0.1304, 0.5818, 0.0546], ["Se", 0.7969, 0.2479, 0.9899], ["Se", 0.7971, 0.2482, 0.1193], ["W", 0.2976, 0.9154, 0.0545], ["Se", 0.9647, 0.5834, 0.9898], ["Se", 0.9638, 0.5822, 0.1199], ["W", 0.1303, 0.0814, 0.0546], ["Se", 0.7958, 0.7478, 0.9898], ["Se", 0.7944, 0.7468, 0.1192], ["W", 0.2967, 0.4154, 0.0542], ["Se", 0.9639, 0.0811, 0.9891], ["Se", 0.9629, 0.0815, 0.1193], ["W", 0.4632, 0.7479, 0.0544], ["Se", 0.1303, 0.4157, 0.9889], ["Se", 0.1302, 0.4147, 0.1197], ["W", 0.4639, 0.248, 0.0543], ["Se", 0.1311, 0.9155, 0.9899], ["Se", 0.1317, 0.9155, 0.1198], ["W", 0.6285, 0.5805, 0.0542], ["Se", 0.297, 0.2484, 0.9891], ["Se", 0.2973, 0.2487, 0.1195], ["W", 0.7964, 0.915, 0.0545], ["Se", 0.4629, 0.5814, 0.9888], ["Se", 0.4629, 0.5814, 0.1197], ["W", 0.6291, 0.081, 0.0544], ["Se", 0.2966, 0.7483, 0.9891], ["Se", 0.2973, 0.7484, 0.1198], ["W", 0.7973, 0.416, 0.0545], ["Se", 0.4631, 0.0814, 0.9888], ["Se", 0.4638, 0.0818, 0.1198], ["W", 0.964, 0.7492, 0.0548], ["Se", 0.6301, 0.4147, 0.989], ["Se", 0.63, 0.4149, 0.1195], ["W", 0.9646, 0.2484, 0.0541], ["Se", 0.6298, 0.9146, 0.9893], ["Se", 0.6297, 0.9147, 0.1197], ["O", 0.1112, 0.6507, 0.3197], ["Hf", 0.3711, 0.8302, 0.5338], ["O", 0.1942, 0.4784, 0.3743], ["Al", 0.6681, 0.579, 0.346], ["O", 0.5027, 0.5486, 0.3417], ["O", 0.3303, 0.5197, 0.6462], ["O", 0.3287, 0.0071, 0.5391], ["O", 0.2386, 0.9177, 0.6719], ["O", 0.3599, 0.6995, 0.3392], ["O", 0.5771, 0.8166, 0.8522], ["Al", 0.9867, 0.4827, 0.6902], ["Al", 0.1487, 0.9181, 0.5385], ["O", 0.8367, 0.2424, 0.5322], ["Hf", 0.2126, 0.5209, 0.5937], ["Al", 0.4067, 0.3643, 0.8418], ["O", 0.7375, 0.1442, 0.6219], ["O", 0.0489, 0.7713, 0.5836], ["Hf", 0.5422, 0.6613, 0.8016], ["Al", 0.487, 0.3147, 0.6216], ["O", 0.051, 0.3516, 0.4503], ["O", 0.2332, 0.2376, 0.8305], ["Al", 0.6035, 0.4751, 0.7055], ["O", 0.0381, 0.4072, 0.6416], ["O", 0.0586, 0.9064, 0.4805], ["Hf", 0.7062, 0.0069, 0.5545], ["O", 0.6191, 0.3604, 0.7503], ["Al", 0.7689, 0.9184, 0.3519], ["O", 0.7822, 0.2949, 0.7934], ["Al", 0.2437, 0.7863, 0.3675], ["O", 0.7659, 0.6902, 0.5711], ["Al", 0.3554, 0.4457, 0.6993], ["O", 0.9345, 0.2259, 0.7244], ["O", 0.8232, 0.4201, 0.8823], ["Al", 0.3779, 0.0816, 0.8243], ["O", 0.2803, 0.2311, 0.2781], ["O", 0.6466, 0.4642, 0.6379], ["Al", 0.0934, 0.8133, 0.8474], ["Al", 0.5697, 0.1128, 0.6223], ["O", 0.751, 0.0022, 0.4702], ["O", 0.984, 0.0001, 0.8564], ["Al", 0.07, 0.4923, 0.4146], ["O", 0.2517, 0.7198, 0.6025], ["Hf", 0.9137, 0.9625, 0.4735], ["O", 0.4755, 0.2526, 0.8483], ["O", 0.5098, 0.5454, 0.7361], ["O", 0.982, 0.7364, 0.3842], ["O", 0.1253, 0.6799, 0.8491], ["Al", 0.8719, 0.9564, 0.8033], ["Al", 0.3021, 0.0788, 0.6956], ["Al", 0.9484, 0.8567, 0.3616], ["O", 0.0334, 0.3394, 0.8254], ["O", 0.8766, 0.9796, 0.5511], ["O", 0.1886, 0.4508, 0.2682], ["Al", 0.4371, 0.1797, 0.53], ["Hf", 0.7424, 0.5981, 0.5006], ["O", 0.8261, 0.9924, 0.2925], ["O", 0.2179, 0.9863, 0.8539], ["O", 0.6306, 0.4545, 0.4015], ["O", 0.3665, 0.1902, 0.3729], ["O", 0.6204, 0.9069, 0.3746], ["O", 0.5806, 0.5049, 0.8395], ["Al", 0.0694, 0.1827, 0.7102], ["O", 0.0589, 0.5011, 0.5359], ["Al", 0.0107, 0.3356, 0.5178], ["O", 0.1708, 0.1149, 0.6792], ["Hf", 0.8431, 0.6326, 0.6323], ["Al", 0.0456, 0.0286, 0.6311], ["O", 0.9575, 0.9011, 0.2133], ["O", 0.1582, 0.6671, 0.4198], ["O", 0.849, 0.5704, 0.8059], ["O", 0.9712, 0.7837, 0.8953], ["Al", 0.9394, 0.592, 0.345], ["O", 0.1272, 0.1758, 0.4733], ["O", 0.7891, 0.5494, 0.3154], ["O", 0.2249, 0.9103, 0.4054], ["O", 0.7717, 0.7629, 0.3454], ["O", 0.047, 0.1766, 0.2446], ["O", 0.7617, 0.781, 0.7899], ["O", 0.9817, 0.1387, 0.6462], ["Al", 0.2066, 0.5664, 0.3134], ["O", 0.0514, 0.5229, 0.752], ["Al", 0.1708, 0.3017, 0.2878], ["O", 0.9157, 0.8575, 0.6429], ["O", 0.1459, 0.2322, 0.3537], ["Hf", 0.993, 0.5094, 0.8222], ["Al", 0.9653, 0.9997, 0.2647], ["O", 0.8166, 0.3513, 0.6842], ["Al", 0.4977, 0.865, 0.3238], ["O", 0.7793, 0.6243, 0.71], ["Hf", 0.6765, 0.3976, 0.8279], ["O", 0.0183, 0.0703, 0.7653], ["Al", 0.8934, 0.2351, 0.6562], ["Al", 0.4803, 0.6422, 0.4997], ["Al", 0.6944, 0.2632, 0.7311], ["O", 0.5159, 0.9789, 0.5781], ["O", 0.3338, 0.6184, 0.531], ["O", 0.6258, 0.2019, 0.3959], ["O", 0.917, 0.9774, 0.3938], ["O", 0.7268, 0.3962, 0.4828], ["Al", 0.1632, 0.2983, 0.4208], ["O", 0.4615, 0.9369, 0.4586], ["Al", 0.8873, 0.221, 0.7887], ["O", 0.671, 0.8767, 0.6107], ["O", 0.4239, 0.3475, 0.6792], ["Al", 0.8649, 0.7102, 0.7682], ["O", 0.5548, 0.8224, 0.5159], ["O", 0.5564, 0.883, 0.2619], ["Al", 0.198, 0.2145, 0.5392], ["O", 0.0267, 0.8406, 0.7874], ["O", 0.7835, 0.0477, 0.8047], ["Al", 0.1561, 0.7748, 0.6379], ["O", 0.1289, 0.0523, 0.5706], ["O", 0.2999, 0.0916, 0.7651], ["O", 0.476, 0.0088, 0.8282], ["Al", 0.1393, 0.0534, 0.8075], ["O", 0.2056, 0.3451, 0.7365], ["O", 0.3719, 0.2715, 0.5646], ["O", 0.7831, 0.7669, 0.4656], ["O", 0.5462, 0.5357, 0.504], ["O", 0.1793, 0.7767, 0.508], ["Al", 0.7955, 0.8442, 0.5968], ["Al", 0.2188, 0.1287, 0.3375], ["Al", 0.4529, 0.3378, 0.4169], ["Al", 0.1915, 0.3586, 0.8054], ["O", 0.5902, 0.2458, 0.5699], ["Al", 0.3947, 0.5683, 0.384], ["O", 0.0708, 0.9772, 0.3153], ["Al", 0.7291, 0.3685, 0.4147], ["Al", 0.5837, 0.881, 0.4455], ["O", 0.9388, 0.6421, 0.4803], ["O", 0.4632, 0.1598, 0.6553], ["O", 0.1394, 0.3269, 0.5552], ["O", 0.4427, 0.2151, 0.4643], ["Hf", 0.5786, 0.9582, 0.7846], ["O", 0.4764, 0.6912, 0.4338], ["Al", 0.0869, 0.777, 0.4461], ["O", 0.0103, 0.6357, 0.6653], ["O", 0.3995, 0.9358, 0.3438], ["O", 0.3436, 0.4063, 0.4236], ["O", 0.8489, 0.5121, 0.5707], ["O", 0.4956, 0.7736, 0.7586], ["Hf", 0.4365, 0.0647, 0.4085], ["O", 0.3532, 0.4901, 0.8274], ["Al", 0.0199, 0.6306, 0.5368], ["Al", 0.7616, 0.3451, 0.5424], ["O", 0.6092, 0.088, 0.7265], ["O", 0.9057, 0.4548, 0.3899], ["H", 0.3111, 0.2165, 0.2452], ["H", 0.6533, 0.926, 0.2575], ["H", 0.9267, 0.807, 0.2185], ["H", 0.9787, 0.1962, 0.2324], ["H", 0.9687, 0.927, 0.8808], ["H", 0.813, 0.3531, 0.9078], ["H", 0.892, 0.6956, 0.8962], ["H", 0.6003, 0.8449, 0.8879]]}, "definitions": "The barrier for holes is the channel's valence edge less the insulator's, and that for electrons is the insulator's conduction edge less the channel's. By our own rule, the glass's valence edge passes over one filled level for every 20 anions, which in oxides usually puts it 0.2 to 0.7 eV under the highest, and with nitrogen can put it further. Its conduction edge passes over up to as many empty levels that are spread over fewer than ten atoms.", "run_times": ["r²SCAN and HSE06 on the channel in our DFT code, 2 runs (3 to 12 atoms): 24 to 45 s each on 16 vCPUs (AMD EPYC, Intel Xeon).", "melt, quench and vibrations of the glass with PET-MAD, 6 runs (117 atoms): 940 to 1,363 s each on 4 vCPUs (Intel Xeon).", "r²SCAN relaxation of the glass in our DFT code, 6 runs (117 atoms): 84 to 136 s each on 16 vCPUs (AMD EPYC).", "levels of the glass in our DFT code, once with HSE06 and twice with dielectric-dependent PBE0, 6 runs (117 atoms): 218 to 411 s each on 16 vCPUs (AMD EPYC).", "melt and quench of the film with PET-MAD, 16 runs (155 atoms): 2,540 to 5,944 s each on 4 vCPUs (AMD EPYC).", "relaxation of the sheet on the film with PET-MAD and D3, 16 runs (191 atoms): 163 to 2,633 s each on 4 vCPUs (AMD EPYC, Intel Xeon).", "r²SCAN+rVV10 relaxation of the stack in our DFT code, 16 runs (191 atoms): 76 to 162 s each on 16 vCPUs (AMD EPYC, Intel Xeon)."]}